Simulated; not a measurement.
{"formula": "Tl3Br7Cl", "space_group": "Cm", "property": "relaxed structure and formation energy", "method": {"name": "r²SCAN+rVV10", "program": "our DFT code", "known_error": "On layered crystals in our tests, it missed measured formation enthalpies by 0.08 eV per atom and volumes by 1.9% on average. Its competing phases and elements may have used any of our builds. Put on one zero, their energies agreed within 0.13 meV per atom in nine of ten, but about one magnetic run in fifty ended in another state."}, "notes": ["DFT took every step of the relaxation. No distortion of lower symmetry was looked for, except any that an order of spins or orbitals brings, so the crystal may be unstable against one.", "The values with spin–orbit coupling rest on a further run, with no atom moved and the spins started along c. All the others leave it out. In our tests on six compounds, our DFT code and VASP differed by 0.01 eV per atom on average in the coupling's effect on the formation energy.", "The hull is built from a list of measured and predicted phases of these elements, in the same method. Most of those were relaxed by a learned potential and then loosely by DFT, which in a few left the potential's cell as it was.", "Without spin–orbit coupling, which lowers free atoms of Tl, Pb, Bi and Po, the cohesive energy is too high.", "A label such as Tl1 counts that element's sites, in the structure's order.", "The formation energy is relative to hcp Tl, solid Br₂ and Cl₂ molecules.", "Our list of phases has no other structure of this formula, so none was compared.", "Its gap is called direct or indirect in the zone of the magnetic cell, which is twice as large as the crystal's primitive cell and folds its bands.", "r²SCAN+rVV10 can choose the wrong magnetic order, or give one to a crystal that really has none."], "caution": "Some of these results are doubtful; see the notes after them.", "structure": {"cell": {"a": 12.477, "b": 8.036, "c": 9.194, "beta": 130.06}, "sites": [["Tl", "2a", 0, 0, 0], ["Tl", "4b", 0.2493, 0.2501, 0.5014], ["Br", "2a", 0.0367, 0, 0.3525], ["Br", "2a", 0.4497, 0, 0.6608], ["Br", "2a", 0.5495, 0, 0.3417], ["Br", "4b", 0.2249, 0.2535, 0.1887], ["Br", "4b", 0.2757, 0.2471, 0.8159], ["Cl", "2a", 0.9468, 0, 0.6472]], "relaxed_in": "r²SCAN+rVV10", "before_relaxation": {"source": "a calculated one from the Alexandria database", "space_group": "Cm", "cell": {"a": 13.672, "b": 8.204, "c": 9.926, "beta": 131.9}, "sites": [["Tl", "2a", 0, 0, 0], ["Tl", "4b", 0.2488, 0.2509, 0.5003], ["Br", "2a", 0.0469, 0, 0.3501], ["Br", "2a", 0.4356, 0, 0.6392], ["Br", "2a", 0.5614, 0, 0.3607], ["Br", "4b", 0.211, 0.2594, 0.1949], ["Br", "4b", 0.2902, 0.2423, 0.8087], ["Cl", "2a", 0.9351, 0, 0.6466]]}}, "values": {"formation_energy_eV_per_atom": -0.595, "energy_above_hull_meV_per_atom": 68, "cohesive_energy_eV_per_atom": 2.3, "band_gap_eV": 0.14, "gap_is_direct": false, "least_direct_gap_eV": 0.34, "density_g_per_cm3": 5.69, "volume_Å3_per_atom": 32.07, "magnetic_order": "antiferromagnetic", "kind_of_order_is_decided_in_this_method": true, "net_moment_μB_per_formula_unit": 0.0, "formation_energy_with_spin_orbit_eV_per_atom": -0.571, "band_gap_with_spin_orbit_eV": 0.14, "dimensions_of_bonding": 2, "is_polar": true, "nearest_neighbours_Å": {"Tl–Br": 2.69, "Tl–Cl": 2.77}, "neighbours": {"Tl1": "1 Cl at 2.86 Å and 5 Br (2 at 2.95, 2 at 2.96 and 1 at 2.97 Å) [TlClBr₅ octahedron, angles 85 to 96°]", "Tl2": "5 Br at 2.69 to 2.88 Å and 1 Cl at 2.77 Å [TlBr₅Cl octahedron, angles 87 to 94°]", "Br1": "3 Tl (2 at 2.88 and 1 at 2.97 Å)", "Br2, Br3, Br4 and Br5": "2 Tl at 2.69 to 2.96 Å (91 to 93° apart)", "Cl": "3 Tl (2 at 2.77 and 1 at 2.86 Å)"}, "lowest_mixture_of_other_formulas": [{"formula": "TlBr3", "space_group": "C2/m", "share_of_atoms": 0.849, "formation_energy_eV_per_atom": -0.577, "structure_is_by_analogy": true}, {"formula": "Tl2Cl3", "space_group": "Pnma", "share_of_atoms": 0.151, "formation_energy_eV_per_atom": -1.147, "structure_is_from": "the Materials Project"}], "energy_above_that_mixture_meV_per_atom": 68}, "notes_on_the_results": {"notes": ["Through its 5 Br and 1 Cl, each Tl shares edges with 4 Tl.", "The strongest bonds, judged by their lengths, form layers, and the shortest contact between those is Br–Cl at 3.54 Å.", "Started from a learned potential's guess instead, DFT relaxes the crystal into another form, which isn't clearly lower.", "Spin–orbit coupling changes the gap by at most a third, and on average narrows the direct gaps by under a third of the least one, so the bands are taken not to be inverted by it.", "In r²SCAN+rVV10, a gap as narrow as this crystal's is often half the real one, or less.", "By the formula's charges, its Tl has a partly filled s shell, so in the real crystal those ions may split into two valences, and have no moments. In our tests the lowest forms of BaBiO₃, SrBiO₃ and BiO₂ had two Bi sites and no moments."]}, "run_times": {"relaxation_and_ground_state": ["The learned potential PET-MAD, first guess at the structure, which DFT may not use (11 atoms): 11 s on 4 vCPUs (AMD EPYC).", "Our DFT code, r²SCAN+rVV10 single point, 6 runs (11 atoms): from 6 s (60 k-points, light settings) to 13 s (3×3×3 k-mesh, spin-polarised) on 4 vCPUs (AMD EPYC), summing to 52 s.", "Our DFT code, r²SCAN+rVV10 single point, 23 runs (spin-polarised, light settings): from 4 s (11 atoms, 60 k-points) to 28 s (22 atoms, 24 k-points) on 16 vCPUs, summing to 3.4 min.", "Our DFT code, r²SCAN+rVV10 relaxation, 10 runs: from 8 s (11 atoms, 45 k-points, spin-polarised, 2 steps) to 68 s (11 atoms, 108 k-points, spin-polarised, 7 steps) on 16 vCPUs, summing to 4.7 min.", "Our DFT code, r²SCAN+rVV10 single point with band energies, 4 runs (22 atoms, spin-polarised): from 9 s (18 k-points, bands at 10 k-points) to 48 s (128 k-points, bands at 60 k-points) on 16 vCPUs (AMD EPYC), summing to 2.1 min.", "Our DFT code, r²SCAN+rVV10+SOC single point with band energies, 2 runs (22 atoms, 18 k-points): 27 s (with a search for the band edges over many further k-points) and 41 s (bands at 10 k-points) on 16 vCPUs.", "Together these used 3.1 vCPU-hours."]}}